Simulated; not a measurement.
{"formula": "MgHgCd2S4", "space_group": "I-42m", "property": "point defect", "of": {"defect": "F on S's site"}, "method": {"name": "r²SCAN+rVV10 supercell at one k-point, searched from several starting structures in PBEsol, corrected for its size, and set against HSE06's band edges", "program": "VASP 6.6.1, with our DFT code for the band edges and the permittivity, and pydefect 0.10.1 for the correction", "known_error": "Twenty donors' levels were 0.15 eV from measured ones on average, but the seven deeper than 0.1 eV were 0.4 off and the worst 1.4; formation energies were 0.5 eV off for Schottky and Frenkel pairs, nearly all in halides, and a like calculation of neutral oxygen vacancies was 0.8 eV off."}, "notes": ["Charges from +1 to −1 were calculated, in a supercell of 48 atoms whose images lie 10.9 Å apart. There, at one mean-value k-point, away from Γ, VASP relaxed ten defect structures with PBEsol, and then, with r²SCAN+rVV10, the best at each charge that the defect held. A relaxation stops, often at its first step in the second functional, once it is predicted to gain under 4 meV more in the first or 8 meV in the second, and that gain is counted. One that runs out of steps may have up to 50 meV left. The size correction (after Kumagai and Oba) uses a static permittivity of 9.7 to 10.7 by axis.", "F₂ is taken as no richer than at 1000 K and 1 bar, and all else is at 0 K.", "Only the nearest neighbours are listed, so longer bonds may be left out.", "The remaining notes are on the crystal's structure and ground state.", "The gap in r²SCAN+rVV10 is typically 20 to 30% too narrow, by our tests."], "caution": "Some of these results are doubtful; see the notes after them.", "structure": {"cell": {"a": 5.8, "c": 11.644}, "sites": [["Mg", "2a", 0, 0, 0], ["Hg", "2b", 0, 0, 0.5], ["Cd", "4d", 0, 0.5, 0.25], ["S", "8i", 0.2409, 0.2409, 0.1227]], "relaxed_in": "r²SCAN+rVV10", "starting_structure": "a calculated one from the Alexandria database"}, "values": {"host_band_gap_eV": 2.21, "stable_charges": [1, -1], "transition_levels": [{"charges": "+1/-1", "above_valence_band_eV": 1.72, "below_conduction_band_eV": 0.5}], "formation_energy_with_fermi_level_at_valence_band_top_eV": {"+1": 0.36, "-1": 3.79}, "formation_energy_with_fermi_level_in_mid_gap_eV": 1.47, "growth_for_these_energies": {"favours_the_defect": "most", "chemical_potentials_from_elements_at_0_K_eV": {"F": -4.35, "S": -0.48}, "in_equilibrium_with": ["the phases into which the crystal would decompose, in its place", "elemental Hg", "solid CdS from the Materials Project", "solid MgF₂ from the Materials Project"]}}, "ground_state": {"method": "r²SCAN+rVV10", "program": "our DFT code", "energy_above_hull_meV_per_atom": 29, "magnetic_order": "none"}, "notes_on_the_results": {"notes": ["Aligned by the mean electrostatic potential, HSE06's valence-band top lies 0.38 eV below r²SCAN+rVV10's, and its conduction-band bottom 0.24 eV above r²SCAN+rVV10's, whose gap is 1.60 eV with the supercell's settings. These values leave out spin–orbit coupling, which hardly changes the ground state's gap. Unless it is said below, a deep level stays put while those edges move, so its depth changes by that edge's shift.", "The level (+1/−1) takes more than one electron at once (negative U), and there the charge 0 lies 0.18 eV higher with its electron self-trapped (and its self-interaction taken out).", "At a charge of +1, it has 1 Mg at 1.90 Å and 2 Cd at 2.56 to 2.60 Å, where S had 1 Mg at 2.44 Å, 2 Cd at 2.53 Å and 1 Hg at 2.56 Å (of which 1 Hg is now 3.54 Å away), and lies 0.4 Å off the site. At a charge of −1, it has 1 Mg at 1.87 Å and 2 Cd at 2.44 Å, where S had 1 Mg at 2.44 Å, 2 Cd at 2.53 Å and 1 Hg at 2.56 Å (of which 1 Hg is now 2.99 Å away), and lies 1.2 Å off the site, and one Hg atom has moved 0.9 Å towards the defect's site.", "These energies put the crystal 29 meV per atom above its competing phases of other formulas, which is within the functional's error, so it is taken as level with them, which narrows the chemical potentials' range or fixes them.", "The following capture's numbers are only for information, and aren't settled, since one of its two states is never stable. At a charge of 0 the defect can capture a hole from the valence-band top, which frees 1.89 eV. The atoms then move, by 12.1 amu^½ Å in mass-weighted distance, and give 0.98 eV to phonons, so the emission peaks at 0.91 eV. Of that relaxation, 0.15 eV is the correction for the cell's size, mostly for the ions' polarisation beyond it. The motion and its forces are only those within the cell. By the forces that set off that motion, the phonons' mean energy is 19 meV, and so the Huang–Rhys factor is 52. That makes the band 0.32 eV wide at half its height in the cold, and 0.54 eV at 300 K. The two states' parabolas cross 0.21 eV up, which is the classical barrier to capture without light. Any error in HSE06's gap passes into these energies. This capture is at the level (+1/0), 1.89 eV above the valence-band top and 0.32 eV below the conduction-band bottom. That isn't among the levels above, since the state at a charge of 0 misses being stable by 0.18 eV where it comes nearest. In that state the electron traps itself. 38% of its orbital is on one Hg, with 35% in all on three S nearby. The Hg's 3 bonds to S, of 2.48 Å, lengthen by between 0.18 and 0.22 Å. The Hg moves 0.86 Å relative to those neighbours.", "With the Fermi level at the valence-band top, the formation energy is 2.26 eV at a charge of 0. By these runs that charge is never stable."]}, "run_times": {"this_property": ["Our DFT code, r²SCAN single point, 2 runs (8 atoms): 6 s (75 k-points) and 14 s (200 k-points) on 4 vCPUs (Intel Xeon 6975P-C).", "Our DFT code, r²SCAN single point with band energies, 3 runs (8 atoms): from 8 s (75 k-points, bands at 3 k-points) to 12 s (75 k-points, bands at 49 k-points) on 4 vCPUs, summing to 30 s.", "Our DFT code, HSE06 single point (8 atoms, 75 k-points): 26 s on 16 vCPUs (AMD EPYC).", "Our DFT code, r²SCAN DFPT Γ-point phonons, permittivity and Born charges with their ground state (8 atoms, 75 k-points, further k-points of its own for the field's response): 33 s on 16 vCPUs (AMD EPYC).", "pydefect, finite-size charge corrections, 12 runs: 2 to 4 s each on 4 vCPUs (AMD EPYC), summing to 31 s.", "Its runs, timed or not, include those on the perfect crystal, and any on an element, but not those behind its hull of competing phases."]}}